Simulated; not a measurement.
{"series": "Core levels of the products of the adsorption of CCTBA on bare oxides", "what_changes": "the oxide", "about": "These values are gathered from the members' own records, and the series may have further members that aren't given here. A pair of members is compared in the methods that have both. The methods disagree on it if two put it in opposite orders, each by more than any stated margin, and it's otherwise too close to tell if one is within that margin. Signs are counted likewise. A percentage is null where the mean size is within the margin. Agreement between methods doesn't show that they're right.", "quantities": [{"quantity": "Co 2p3/2 binding energy from the clean face's vacuum level, in eV", "methods_and_checks": ["Plane-wave PAW DFT in VASP 6.6.1, as the difference of total energies with and without a core hole, corrected on a surface for the hole's periodic images. Each functional takes the same structure, which r²SCAN+rVV10 in our DFT code relaxed, mostly from a learned potential's proposal. Each element's binding energies are tied to one measured line, so the functionals' agreement on their size shows little, and it's their changes between members that test them. The runs have a frozen core, and on our test molecules r²SCAN's 2p shifts of Al, Si, P and S were on average 6 to 7% larger than all-electron PySCF's, by up to 0.6 eV, and some metals' were off by as large a share or more. A small shift whose initial- and final-state parts nearly cancel can be off by a larger one. A member with unlike atoms of an element gives the sort that its note names. Unless the quantity names an element, that atom can be of another element from one member to the next, as the one that binds comes first. Outside metals each face has its own zero, its vacuum level, so a change of binding energy between faces includes that of their potentials, and spectra wouldn't show it as it stands. Members can differ in their site and coverage, and their own records have the known errors."], "members": [{"member": "bare monoclinic ZrO₂(-111)", "note": "2p3/2 of Co in C12H10Co2O6, bonded to 4 C and Co, and to O of the surface; its sort is unchecked against measurements", "r²SCAN": 786.52, "HSE06": 786.64, "PBEsol": 786.38}, {"member": "bare monoclinic HfO₂(-111)", "note": "2p3/2 of Co in C12H10Co2O6, bonded to 5 C and Co, and to O of the surface; its sort is unchecked against measurements", "r²SCAN": 786.75, "HSE06": 786.96, "PBEsol": 786.56}], "agreement": {"margin": 0.1, "all methods": {"on_each_member's_sign": {"agree": 2, "disagree": 0}, "on_each_pair's_order": {"agree": 1, "disagree": 0}}, "HSE06 against r²SCAN": {"on_each_member's_sign": {"agree": 2, "disagree": 0}, "on_each_pair's_order": {"agree": 1, "disagree": 0}, "mean_difference": 0.165, "mean_absolute_difference_as_percent_of_the_mean_size": 0.0, "mean_absolute_difference_in_changes_between_members_as_percent_of_their_mean_size": 39.1}, "PBEsol against r²SCAN": {"on_each_member's_sign": {"agree": 2, "disagree": 0}, "on_each_pair's_order": {"agree": 1, "disagree": 0}, "mean_difference": -0.165, "mean_absolute_difference_as_percent_of_the_mean_size": 0.0, "mean_absolute_difference_in_changes_between_members_as_percent_of_their_mean_size": 21.7}}}, {"quantity": "shift from free CCTBA's Co bonded to 5 C and Co, in eV", "methods_and_checks": ["Plane-wave PAW DFT in VASP 6.6.1, as the difference of total energies with and without a core hole, corrected on a surface for the hole's periodic images. Each functional takes the same structure, which r²SCAN+rVV10 in our DFT code relaxed, mostly from a learned potential's proposal. Each element's binding energies are tied to one measured line, so the functionals' agreement on their size shows little, and it's their changes between members that test them. The runs have a frozen core, and on our test molecules r²SCAN's 2p shifts of Al, Si, P and S were on average 6 to 7% larger than all-electron PySCF's, by up to 0.6 eV, and some metals' were off by as large a share or more. A small shift whose initial- and final-state parts nearly cancel can be off by a larger one. A member with unlike atoms of an element gives the sort that its note names. Unless the quantity names an element, that atom can be of another element from one member to the next, as the one that binds comes first. Outside metals each face has its own zero, its vacuum level, so a change of binding energy between faces includes that of their potentials, and spectra wouldn't show it as it stands. Members can differ in their site and coverage, and their own records have the known errors."], "members": [{"member": "bare monoclinic ZrO₂(-111)", "note": "2p3/2 of Co in C12H10Co2O6, bonded to 4 C and Co, and to O of the surface; counted from free CCTBA's Co bonded to 5 C and Co; its sort is unchecked against measurements", "r²SCAN": -0.35, "HSE06": -0.02, "PBEsol": -0.48}, {"member": "bare monoclinic HfO₂(-111)", "note": "2p3/2 of Co in C12H10Co2O6, bonded to 5 C and Co, and to O of the surface; counted from free CCTBA's Co bonded to 5 C and Co; its sort is unchecked against measurements", "HSE06": 0.31, "PBEsol": -0.3}]}, {"quantity": "O 1s binding energy from the clean face's vacuum level, in eV", "methods_and_checks": ["Plane-wave PAW DFT in VASP 6.6.1, as the difference of total energies with and without a core hole, corrected on a surface for the hole's periodic images. Each functional takes the same structure, which r²SCAN+rVV10 in our DFT code relaxed, mostly from a learned potential's proposal. Each element's binding energies are tied to one measured line, so the functionals' agreement on their size shows little, and it's their changes between members that test them. The runs have a frozen core, and on our test molecules r²SCAN's 2p shifts of Al, Si, P and S were on average 6 to 7% larger than all-electron PySCF's, by up to 0.6 eV, and some metals' were off by as large a share or more. A small shift whose initial- and final-state parts nearly cancel can be off by a larger one. A member with unlike atoms of an element gives the sort that its note names. Unless the quantity names an element, that atom can be of another element from one member to the next, as the one that binds comes first. Outside metals each face has its own zero, its vacuum level, so a change of binding energy between faces includes that of their potentials, and spectra wouldn't show it as it stands. Members can differ in their site and coverage, and their own records have the known errors."], "members": [{"member": "bare monoclinic ZrO₂(-111)", "note": "1s of O in C12H10Co2O6, bonded to C, and to Zr of the surface; the mean of 1 at 536.88 and 1 at 539.34 in r²SCAN; its own record has a doubt; its sort is unchecked against measurements. At least one line's energy was slow to settle, probably as electrons drifted into a level that the hole pulls down, so every functional's value may include some or all of that transfer.", "HSE06": 538.01, "PBEsol": 538.17}, {"member": "bare monoclinic HfO₂(-111)", "note": "1s of O in C12H10Co2O6, bonded to C, and to Hf of the surface; the mean of 1 at 537.15 and 2 at 538.88 in r²SCAN; its sort is unchecked against measurements", "r²SCAN": 538.3, "HSE06": 538.21, "PBEsol": 538.33}]}, {"quantity": "shift from free CCTBA's O bonded to C, in eV", "methods_and_checks": ["Plane-wave PAW DFT in VASP 6.6.1, as the difference of total energies with and without a core hole, corrected on a surface for the hole's periodic images. Each functional takes the same structure, which r²SCAN+rVV10 in our DFT code relaxed, mostly from a learned potential's proposal. Each element's binding energies are tied to one measured line, so the functionals' agreement on their size shows little, and it's their changes between members that test them. The runs have a frozen core, and on our test molecules r²SCAN's 2p shifts of Al, Si, P and S were on average 6 to 7% larger than all-electron PySCF's, by up to 0.6 eV, and some metals' were off by as large a share or more. A small shift whose initial- and final-state parts nearly cancel can be off by a larger one. A member with unlike atoms of an element gives the sort that its note names. Unless the quantity names an element, that atom can be of another element from one member to the next, as the one that binds comes first. Outside metals each face has its own zero, its vacuum level, so a change of binding energy between faces includes that of their potentials, and spectra wouldn't show it as it stands. Members can differ in their site and coverage, and their own records have the known errors."], "members": [{"member": "bare monoclinic ZrO₂(-111)", "note": "1s of O in C12H10Co2O6, bonded to C, and to Zr of the surface; the mean of 1 at -2.64 and 1 at -0.18 in r²SCAN; counted from free CCTBA's O bonded to C; its own record has a doubt; its sort is unchecked against measurements. At least one line's energy was slow to settle, probably as electrons drifted into a level that the hole pulls down, so every functional's value may include some or all of that transfer.", "HSE06": -1.5, "PBEsol": -1.38}, {"member": "bare monoclinic HfO₂(-111)", "note": "1s of O in C12H10Co2O6, bonded to C, and to Hf of the surface; the mean of 1 at -2.37 and 2 at -0.64 in r²SCAN; counted from free CCTBA's O bonded to C; its sort is unchecked against measurements", "r²SCAN": -1.21, "HSE06": -1.3, "PBEsol": -1.22}]}, {"quantity": "C 1s binding energy from the clean face's vacuum level, in eV", "methods_and_checks": ["Plane-wave PAW DFT in VASP 6.6.1, as the difference of total energies with and without a core hole, corrected on a surface for the hole's periodic images. Each functional takes the same structure, which r²SCAN+rVV10 in our DFT code relaxed, mostly from a learned potential's proposal. Each element's binding energies are tied to one measured line, so the functionals' agreement on their size shows little, and it's their changes between members that test them. The runs have a frozen core, and on our test molecules r²SCAN's 2p shifts of Al, Si, P and S were on average 6 to 7% larger than all-electron PySCF's, by up to 0.6 eV, and some metals' were off by as large a share or more. A small shift whose initial- and final-state parts nearly cancel can be off by a larger one. A member with unlike atoms of an element gives the sort that its note names. Unless the quantity names an element, that atom can be of another element from one member to the next, as the one that binds comes first. Outside metals each face has its own zero, its vacuum level, so a change of binding energy between faces includes that of their potentials, and spectra wouldn't show it as it stands. Members can differ in their site and coverage, and their own records have the known errors."], "members": [{"member": "bare monoclinic ZrO₂(-111)", "note": "1s of C in C12H10Co2O6, bonded to O and Co; its own record has a doubt; its sort is unchecked against measurements. Its energy was slow to settle, probably as electrons drifted into a level that the hole pulls down, so every functional's value may include some or all of that transfer.", "HSE06": 293.4, "PBEsol": 292.91}, {"member": "bare monoclinic HfO₂(-111)", "note": "1s of C in C12H10Co2O6, bonded to O, C and 2 Co; its sort is unchecked against measurements", "r²SCAN": 291.85, "HSE06": 291.95, "PBEsol": 291.94}]}, {"quantity": "shift from free CCTBA's C bonded to O and Co, in eV", "methods_and_checks": ["Plane-wave PAW DFT in VASP 6.6.1, as the difference of total energies with and without a core hole, corrected on a surface for the hole's periodic images. Each functional takes the same structure, which r²SCAN+rVV10 in our DFT code relaxed, mostly from a learned potential's proposal. Each element's binding energies are tied to one measured line, so the functionals' agreement on their size shows little, and it's their changes between members that test them. The runs have a frozen core, and on our test molecules r²SCAN's 2p shifts of Al, Si, P and S were on average 6 to 7% larger than all-electron PySCF's, by up to 0.6 eV, and some metals' were off by as large a share or more. A small shift whose initial- and final-state parts nearly cancel can be off by a larger one. A member with unlike atoms of an element gives the sort that its note names. Unless the quantity names an element, that atom can be of another element from one member to the next, as the one that binds comes first. Outside metals each face has its own zero, its vacuum level, so a change of binding energy between faces includes that of their potentials, and spectra wouldn't show it as it stands. Members can differ in their site and coverage, and their own records have the known errors."], "members": [{"member": "bare monoclinic ZrO₂(-111)", "note": "1s of C in C12H10Co2O6, bonded to O and Co; counted from free CCTBA's C bonded to O and Co (the mean of 6 such atoms, at 293.23 eV in r²SCAN, which lie from 293.15 to 293.38); its own record has a doubt; its sort is unchecked against measurements. Its energy was slow to settle, probably as electrons drifted into a level that the hole pulls down, so every functional's value may include some or all of that transfer.", "HSE06": -0.19, "PBEsol": -0.33}, {"member": "bare monoclinic HfO₂(-111)", "note": "1s of C in C12H10Co2O6, bonded to O, C and 2 Co; counted from free CCTBA's C bonded to O and Co (the mean of 6 such atoms, at 293.23 eV in r²SCAN, which lie from 293.15 to 293.38); its sort is unchecked against measurements", "r²SCAN": -1.38, "HSE06": -1.63, "PBEsol": -1.3}]}, {"quantity": "shift from free CCTBA's C bonded to 2 C and 2 Co, in eV", "methods_and_checks": ["Plane-wave PAW DFT in VASP 6.6.1, as the difference of total energies with and without a core hole, corrected on a surface for the hole's periodic images. Each functional takes the same structure, which r²SCAN+rVV10 in our DFT code relaxed, mostly from a learned potential's proposal. Each element's binding energies are tied to one measured line, so the functionals' agreement on their size shows little, and it's their changes between members that test them. The runs have a frozen core, and on our test molecules r²SCAN's 2p shifts of Al, Si, P and S were on average 6 to 7% larger than all-electron PySCF's, by up to 0.6 eV, and some metals' were off by as large a share or more. A small shift whose initial- and final-state parts nearly cancel can be off by a larger one. A member with unlike atoms of an element gives the sort that its note names. Unless the quantity names an element, that atom can be of another element from one member to the next, as the one that binds comes first. Outside metals each face has its own zero, its vacuum level, so a change of binding energy between faces includes that of their potentials, and spectra wouldn't show it as it stands. Members can differ in their site and coverage, and their own records have the known errors."], "members": [{"member": "bare monoclinic ZrO₂(-111)", "note": "1s of C in C12H10Co2O6, bonded to 3 C and Co; counted from free CCTBA's C bonded to 2 C and 2 Co; its sort is unchecked against measurements", "r²SCAN": -0.09, "HSE06": -0.03, "PBEsol": -0.17}, {"member": "bare monoclinic HfO₂(-111)", "note": "1s of C in C12H10Co2O6, bonded to 3 C and Co; counted from free CCTBA's C bonded to 2 C and 2 Co; its sort is unchecked against measurements", "r²SCAN": 0.1, "HSE06": 0.18, "PBEsol": -0.02}], "agreement": {"margin": 0.1, "all methods": {"on_each_member's_sign": {"agree": 0, "disagree": 0, "too_close_to_tell": 2}, "on_each_pair's_order": {"agree": 1, "disagree": 0}}, "HSE06 against r²SCAN": {"on_each_member's_sign": {"agree": 0, "disagree": 0, "too_close_to_tell": 2}, "on_each_pair's_order": {"agree": 1, "disagree": 0}, "mean_difference": 0.07, "mean_absolute_difference_as_percent_of_the_mean_size": null, "mean_absolute_difference_in_changes_between_members_as_percent_of_their_mean_size": 10.5}, "PBEsol against r²SCAN": {"on_each_member's_sign": {"agree": 0, "disagree": 0, "too_close_to_tell": 2}, "on_each_pair's_order": {"agree": 1, "disagree": 0}, "mean_difference": -0.1, "mean_absolute_difference_as_percent_of_the_mean_size": null, "mean_absolute_difference_in_changes_between_members_as_percent_of_their_mean_size": 21.1}}}, {"quantity": "shift from the substrate's own line, of a surface atom that the species has changed, in eV", "methods_and_checks": ["Plane-wave PAW DFT in VASP 6.6.1, as the difference of total energies with and without a core hole, corrected on a surface for the hole's periodic images. Each functional takes the same structure, which r²SCAN+rVV10 in our DFT code relaxed, mostly from a learned potential's proposal. Each element's binding energies are tied to one measured line, so the functionals' agreement on their size shows little, and it's their changes between members that test them. The runs have a frozen core, and on our test molecules r²SCAN's 2p shifts of Al, Si, P and S were on average 6 to 7% larger than all-electron PySCF's, by up to 0.6 eV, and some metals' were off by as large a share or more. A small shift whose initial- and final-state parts nearly cancel can be off by a larger one. A member with unlike atoms of an element gives the sort that its note names. Unless the quantity names an element, that atom can be of another element from one member to the next, as the one that binds comes first. Outside metals each face has its own zero, its vacuum level, so a change of binding energy between faces includes that of their potentials, and spectra wouldn't show it as it stands. Members can differ in their site and coverage, and their own records have the known errors."], "members": [{"member": "bare monoclinic ZrO₂(-111)", "note": "3d5/2 of surface Zr bonded to 6 O, and to O of the species; its sort is unchecked against measurements", "r²SCAN": 0.08, "HSE06": 0.11, "PBEsol": 0.07}, {"member": "bare monoclinic HfO₂(-111)", "note": "4f7/2 of surface Hf bonded to 6 O, and to O of the species; its own record has a doubt; its sort is unchecked against measurements. Its energy was slow to settle, probably as electrons drifted into a level that the hole pulls down, so every functional's value may include some or all of that transfer.", "HSE06": 0.15, "PBEsol": 0.1}]}]}